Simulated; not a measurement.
{"formula": "Cu3P11", "space_group": "Cm", "property": "spin–orbit splittings at the band edges", "method": {"name": "r²SCAN with spin–orbit coupling", "program": "dft", "known_error": "In our tests on 11 semiconductors with no atom heavier than tellurium, r²SCAN's split-off energies were typically 5% under the measured ones (in Carrier and Wei, arXiv:cond-mat/0403409), while its gaps are usually too narrow, and its spin splittings have had only one test against measurement (Sakano et al., arXiv:1205.3005)."}, "notes": ["The bands, and so the gap, were made self-consistent with spin–orbit coupling, with no atom moved.", "Coordinates of k are in the reciprocal axes of the conventional cell."], "values": {"r²SCAN_gap_without_the_coupling_eV": 0.89, "r²SCAN_gap_with_the_coupling_eV": 0.89, "valence_top_at": "near k = (0.11, 0, 0.01)", "conduction_bottom_at": "near k = (0.33, 0.26, −0.39)", "valence_spin_splitting_meV": 3, "conduction_spin_splitting_meV": 2}, "structure": {"cell": {"a": 12.616, "b": 7.239, "c": 6.336, "beta": 119.44}, "sites": [["Cu", "2a", 0, 0, 0], ["Cu", "2a", 0.2878, 0, 0.5656], ["Cu", "2a", 0.5789, 0, 0.3892], ["P", "2a", 0.0808, 0, 0.4247], ["P", "2a", 0.4724, 0, 0.9547], ["P", "2a", 0.7988, 0, 0.6075], ["P", "4b", 0.018, 0.2535, 0.5199], ["P", "4b", 0.0679, 0.2624, 0.9092], ["P", "4b", 0.2573, 0.3433, 0.0419], ["P", "4b", 0.3245, 0.2651, 0.4191]], "relaxed_in": "r²SCAN", "starting_structure": "a calculated one from the Open Quantum Materials Database"}, "ground_state": {"method": "r²SCAN", "program": "dft", "energy_above_hull_meV_per_atom": 22, "magnetic_order": "none"}, "notes_on_the_results": {"notes": ["Without the coupling, neither edge is a threefold level that lies clear of the other bands, so no split-off energy is given.", "Spins at the valence edge: the band's two branches lie 2.6 meV apart. The edge lies 0.073 Å⁻¹ from Γ, where time reversal makes them meet, and 8.4 meV higher than the band there. That is more than the splitting, so the edge has been moved by something else, and no linear coefficient describes it.", "Spins at the conduction edge: the band's two branches lie 2.4 meV apart. The edge is a valley away from the k-points at which time reversal makes them meet, so it has no linear coefficient.", "The remaining notes are on the crystal's structure and ground state.", "At its size, the gap in r²SCAN is typically 20 to 40% too narrow, by our tests, and can be under half the real one."]}, "run_times": {"this_property": ["r²SCAN+SOC single point with band energies (14 atoms, 72 k-points, with a search for the band edges over many further k-points): 50 s on 16 vCPUs (AMD EPYC)."]}}